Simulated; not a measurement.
{"formula": "Sc3Zr3In2", "space_group": "Pmmm", "property": "Bader charges", "method": {"name": "r²SCAN, with Bader's analysis of the density", "program": "our DFT code", "known_error": "In our tests on over 100 crystals, our DFT code's and VASP's mean charges of an element differed by 0.01 e in the median, and by about 0.3 e at most, in perchlorates, where our DFT code's match a calculation with all the electrons."}, "notes": ["Sites are numbered by element in the order of the structure's list, and are given only where an element's atoms differ by 0.05 e or more.", "A Bader charge is not an oxidation state: in a salt it's usually smaller, and in an alloy it also counts how the atoms share the space.", "Our own script averages the atoms' charges, and gives any maximum of the density on a bond between two like atoms of a non-metal or metalloid to those atoms.", "Electrons between the atoms, as in an electride, count as an atom's unless the density has a maximum there.", "The remaining notes are on the crystal's structure and ground state.", "r²SCAN can give a metal moments that are too large, or that the real one lacks, and can choose the wrong order."], "caution": "The crystal's structure or ground state is in some doubt; see the notes after the results.", "structure": {"cell": {"a": 4.492, "b": 4.458, "c": 9.064}, "sites": [["Sc", "1a", 0, 0, 0], ["Sc", "2r", 0, 0.5, 0.2537], ["Zr", "1c", 0, 0, 0.5], ["Zr", "1f", 0.5, 0.5, 0], ["Zr", "1h", 0.5, 0.5, 0.5], ["In", "2s", 0.5, 0, 0.2493]], "relaxed_in": "r²SCAN", "starting_structure": "a calculated one from the Alexandria database"}, "values": {"mean_charges_e": {"Sc": 1.13, "Zr": 0.11, "In": -1.87}, "charges_of_unlike_sites_e": {"Zr1": 0.23, "Zr2": -0.17, "Zr3": 0.27}, "mean_basin_volumes_Å3": {"Sc": 14.3, "Zr": 24.0, "In": 33.4}}, "ground_state": {"method": "r²SCAN", "program": "our DFT code", "energy_above_hull_meV_per_atom": 44, "magnetic_order": "antiferromagnetic"}, "notes_on_the_results": {"notes": ["The remaining notes are on the crystal's structure and ground state.", "In its magnetic order, a distortion shifts atoms by up to 0.01 Å, which is averaged out in the structure that is given."]}, "run_times": {"this_property": ["Our DFT code, r²SCAN single point with Bader charges (16 atoms, 252 k-points, spin-polarised): 4.0 min on 16 vCPUs (AMD EPYC)."]}}